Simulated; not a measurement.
{"formula": "GdErAg2S4", "space_group": "Cmm2", "property": "relaxed structure and formation energy", "method": {"name": "r²SCAN", "program": "our DFT code", "known_error": "On compounds of trivalent lanthanides with 4f in the core in our tests, it missed measured volumes by 1.5% and five formation enthalpies by 0.1 eV per atom on average. Its competing phases and elements may have used any of our builds. Put on one zero, their energies agreed within 0.13 meV per atom in nine of ten, but about one magnetic run in fifty ended in another state."}, "notes": ["A learned potential took the relaxation's first steps, and DFT finished it. No distortion of lower symmetry was looked for, except any that an order of spins or orbitals brings, so the crystal may be unstable against one.", "The hull is built from a list of measured and predicted phases of these elements, in the same method. Most of those were relaxed by a learned potential and then loosely by DFT, which in a few left the potential's cell as it was.", "A label such as S1 counts that element's sites, in the structure's order.", "Our list of phases has no other structure of this formula, so none was compared.", "Er is calculated as trivalent, with its 4f electrons held in the core, so their moment and levels are left out. Its PAW file is pslibrary's, regenerated with an added f projector that was set by agreement with VASP.", "Holding 4f in the core leaves false steps in formation energy from one lanthanide to the next. The energy above the hull mostly cancels these steps. A frozen 4f shell overstates the lanthanides' contraction. In our r²SCAN tests against measured cells, insulators' volumes were typically 2% too large with Pr or Nd and 1 to 2% too small with Dy to Tm, against 0.5% too large with Y, La or Lu.", "Its gap is called direct or indirect in the zone of the magnetic cell, which is twice as large as the crystal's primitive cell and folds its bands.", "The gap in r²SCAN is typically 20 to 30% too narrow, by our tests.", "r²SCAN can choose the wrong magnetic order, or give one to a crystal that really has none."], "values": {"formation_energy_eV_per_atom": -1.547, "energy_above_hull_meV_per_atom": 1, "band_gap_eV": 1.66, "gap_is_direct": true, "least_direct_gap_eV": 1.66, "density_g_per_cm3": 6.34, "volume_Å3_per_atom": 21.88, "magnetic_order_without_the_4f_moments_of_Er": "antiferromagnetic", "kind_of_order_is_decided_in_this_method": true, "net_moment_without_the_4f_moments_of_Er_μB_per_formula_unit": 0.0, "dimensions_of_bonding": 3, "is_polar": true, "nearest_neighbours_Å": {"Ag–S": 2.59, "Er–S": 2.73, "Gd–S": 2.78}, "neighbours": {"Ag": "4 S (2 at 2.59 and 2 at 2.60 Å), 2 Gd at 3.40 Å and 2 Er at 3.40 Å", "Gd": "6 S (2 at 2.78, 2 at 2.79 and 2 at 2.81 Å) and 4 Ag at 3.40 Å [GdS₆ octahedron, angles 85 to 95°]", "Er": "6 S (2 at 2.73, 2 at 2.74 and 2 at 2.75 Å) and 4 Ag at 3.40 Å [ErS₆ octahedron, angles 83 to 97°]", "S1": "2 Ag at 2.59 Å, 1 Er at 2.74 Å and 2 Gd at 2.78 and 2.79 Å", "S2": "2 Ag at 2.60 Å, 2 Er at 2.73 and 2.75 Å and 1 Gd at 2.81 Å"}, "lowest_mixture_of_other_formulas": [{"formula": "GdAgS2", "space_group": "P4_32_12", "share_of_atoms": 0.5, "formation_energy_eV_per_atom": -1.529, "structure_is_from": "the Materials Project"}, {"formula": "ErAgS2", "space_group": "Pnma", "share_of_atoms": 0.5, "formation_energy_eV_per_atom": -1.567, "structure_is_by_analogy": true}], "energy_above_that_mixture_meV_per_atom": 1}, "structure": {"cell": {"a": 9.242, "b": 9.257, "c": 4.091}, "sites": [["Ag", "4c", 0.25, 0.25, 0], ["Gd", "2a", 0, 0, 0.2313], ["Er", "2b", 0, 0.5, 0.7682], ["S", "4d", 0.2041, 0, 0.7327], ["S", "4e", 0, 0.3028, 0.2641]], "relaxed_in": "r²SCAN", "before_relaxation": {"source": "a calculated one from the Open Quantum Materials Database", "space_group": "Cmm2", "cell": {"a": 9.245, "b": 9.267, "c": 4.124}, "sites": [["Ag", "4c", 0.25, 0.25, 0], ["Gd", "2a", 0, 0, 0.2253], ["Er", "2b", 0, 0.5, 0.7748], ["S", "4d", 0.2032, 0, 0.7312], ["S", "4e", 0, 0.3024, 0.2687]]}}, "notes_on_the_results": {"notes": ["Through its 4 S, Ag shares edges with 2 Gd and 2 Er, and corners with 4 Ag (Ag–S–Ag 126°), 2 Gd and 2 Er. Through its 6 S, Gd shares edges with 4 Ag and 2 Gd, and corners with 4 Ag and 8 Er. Through its 6 S, Er shares edges with 4 Ag and 2 Er, and corners with 4 Ag and 8 Gd.", "The formation energy is relative to fcc Ag, ferromagnetic hcp Gd, hcp Er (taken without spin, though weak 5d moments would lower that metal by about 20 meV per atom in r²SCAN with 4f frozen) and orthorhombic S₈."]}, "run_times": {"relaxation_and_ground_state": ["The learned potential PET-OMat, first guess at the structure, which DFT may not use (8 atoms): 10 s on 4 vCPUs (AMD EPYC).", "Our DFT code, r²SCAN single point, 10 runs (spin-polarised): from 11 s (8 atoms, 48 k-points, light settings) to 42 s (16 atoms, 32 k-points, light settings) on 4 vCPUs (Intel Xeon), summing to 3.9 min.", "Our DFT code, r²SCAN single point (16 atoms, 108 k-points, spin-polarised): 24 s on 16 vCPUs (Intel Xeon).", "Our DFT code, r²SCAN relaxation (8 atoms, 48 k-points, spin-polarised, 5 steps): 33 s on 4 vCPUs (Intel Xeon).", "Our DFT code, r²SCAN single point with band energies, 2 runs (16 atoms, 108 k-points, spin-polarised): 27 s (bands at 4 k-points) and 47 s (bands at 52 k-points) on 16 vCPUs (Intel Xeon).", "Together these used 44 vCPU-minutes."]}}